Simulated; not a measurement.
{"formula": "BaMgZn2F8", "space_group": "P-1", "property": "relaxed structure and formation energy", "method": {"name": "r²SCAN", "program": "dft", "known_error": "On oxides and halides in our tests, it missed measured formation enthalpies by 0.07 eV per atom and volumes by 1% on average. Its competing phases and elements may have used any of our builds. Put on one zero, their energies agreed within 0.13 meV per atom in nine of ten, but about one magnetic run in fifty ended in another state."}, "notes": ["A learned potential took the relaxation's first steps, and DFT finished it. No distortion of lower symmetry was looked for, except any that an order of spins or orbitals brings, so the crystal may be unstable against one.", "The hull is built from a list of measured and predicted phases of these elements, in the same method. Most of those were relaxed by a learned potential and then loosely by DFT, which in a few left the potential's cell as it was.", "A label such as F1 counts that element's sites, in the structure's order.", "The formation energy is relative to bcc Ba, hcp Mg, hcp Zn and F₂ molecules.", "Our list of phases has no other structure of this formula, so none was compared.", "The gap of a halide in r²SCAN is typically 25 to 35% too narrow, by our tests."], "values": {"formation_energy_eV_per_atom": -3.223, "energy_above_hull_meV_per_atom": 97, "cohesive_energy_eV_per_atom": 4.37, "band_gap_eV": 5.11, "gap_is_direct": false, "least_direct_gap_eV": 5.49, "density_g_per_cm3": 4.36, "volume_Å3_per_atom": 14.11, "magnetic_order": "none", "dimensions_of_bonding": 3, "is_polar": false, "nearest_neighbours_Å": {"Zn–F": 1.92, "Mg–F": 1.97, "Ba–F": 2.57}, "neighbours": {"Ba": "8 F at 2.57 to 2.80 Å", "Mg": "6 F (2 at 1.97, 2 at 2.02 and 2 at 2.04 Å) [MgF₆ octahedron, angles 82 to 98°]", "Zn": "5 F at 1.92 to 2.09 Å [distorted ZnF₅ square pyramid]", "F1 and F2": "1 Mg at 1.97 to 2.02 Å, 1 Zn at 1.94 to 1.99 Å and 1 Ba at 2.67 to 2.74 Å", "F3": "2 Zn at 1.99 and 2.09 Å and 1 Mg at 2.04 Å", "F4": "1 Zn at 1.92 Å and 2 Ba at 2.57 and 2.80 Å"}, "shortest_distances_of_other_pairs_Å": {"Zn–Zn": 2.93, "Mg–Zn": 3.48, "Ba–Zn": 3.8, "Ba–Mg": 3.86}, "lowest_mixture_of_other_formulas": [{"formula": "Ba2Zn7F18", "space_group": "P-1", "share_of_atoms": 0.522, "formation_energy_eV_per_atom": -2.968, "structure_is_from": "the Materials Project"}, {"formula": "Ba2Mg7F18", "space_group": "P-1", "share_of_atoms": 0.321, "formation_energy_eV_per_atom": -3.922, "structure_is_by_analogy": true}, {"formula": "Ba2Zn3F10", "space_group": "C2/m", "share_of_atoms": 0.156, "formation_energy_eV_per_atom": -3.253, "structure_is_from": "the Materials Project"}], "energy_above_that_mixture_meV_per_atom": 97}, "structure": {"cell": {"a": 4.52, "b": 4.879, "c": 7.727, "alpha": 94.3, "beta": 92.53, "gamma": 93.65}, "sites": [["Ba", "1a", 0, 0, 0], ["Mg", "1b", 0, 0, 0.5], ["Zn", "2i", 0.4742, 0.5419, 0.6881], ["F", "2i", 0.1463, 0.2304, 0.3188], ["F", "2i", 0.1914, 0.2309, 0.7086], ["F", "2i", 0.3257, 0.7304, 0.4844], ["F", "2i", 0.4443, 0.7246, 0.9149]], "relaxed_in": "r²SCAN", "before_relaxation": {"source": "a calculated one from the Alexandria database", "space_group": "P-1", "cell": {"a": 4.619, "b": 4.995, "c": 7.829, "alpha": 94.84, "beta": 91.54, "gamma": 94.15}, "sites": [["Ba", "1a", 0, 0, 0], ["Mg", "1b", 0, 0, 0.5], ["Zn", "2i", 0.4733, 0.5417, 0.6887], ["F", "2i", 0.1548, 0.2199, 0.3178], ["F", "2i", 0.1879, 0.2317, 0.7083], ["F", "2i", 0.3211, 0.7256, 0.4855], ["F", "2i", 0.4363, 0.7224, 0.9172]]}}, "notes_on_the_results": {"notes": ["Through its 8 F, Ba shares edges with 2 Ba, 2 Mg and 2 Zn, and corners with 4 Zn. Through its 6 F, Mg shares edges with 2 Ba, and corners with 8 Zn. Through its 5 F, Zn shares edges with 1 Ba and 1 Zn, and corners with 2 Ba and 4 Mg.", "No moments survive from a start with parallel spins.", "The band gap is indirect, from the zone-boundary point k = (0, 0.5, 0) to Γ. The least direct gap lies at Γ. Here k is in the reciprocal axes of the conventional cell."]}, "run_times": {"relaxation_and_ground_state": ["The learned potential PET-MAD, first guess at the structure, which DFT may not use (12 atoms): 19 s on 4 vCPUs (AMD EPYC).", "r²SCAN single point (12 atoms, 60 k-points, spin-polarised): 11 s on 4 vCPUs (AMD EPYC).", "r²SCAN single point (12 atoms, 224 k-points): 8 s on 16 vCPUs (AMD EPYC).", "r²SCAN relaxation (12 atoms, 60 k-points, 5 steps): 9 s on 16 vCPUs (AMD EPYC).", "r²SCAN single point with band energies (12 atoms, 60 k-points, bands at 208 k-points): 16 s on 16 vCPUs (AMD EPYC).", "r²SCAN single point with band energies, 2 runs (12 atoms, 60 k-points): 9 s (bands at 15 k-points) and 11 s (bands at 29 k-points) on 4 vCPUs (AMD EPYC).", "Together these used 12 vCPU-minutes."]}}